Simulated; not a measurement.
{"formula": "InTe2", "space_group": "C2/m", "property": "orbital make-up of the electronic states", "method": {"name": "r²SCAN+rVV10, with Löwdin's projections of the states", "program": "our DFT code", "known_error": "In our tests on 61 crystals, our DFT code and VASP agreed within 0.05 eV on a centre and 1 point on a share nine times in ten, but another choice of orbitals often changes a share by 10 to 60% of itself, and typically moves a centre by 0.1 eV, or by 0.3 for an early metal's d and 0.7 for a metal's p."}, "notes": ["Our DFT code projects the states on free atoms' orbitals, made orthogonal by Löwdin's method, and our own script averages over energy, so counts and shares are approximate.", "A shell's centre is the mean energy of the middle 80% of its filled states, over all its element's atoms, and its marks are the means around their 10% and 90% points. Its count includes its share of the bonds, so a formally empty shell has one too.", "Energies are from the Fermi level, and states are counted down to −17 eV. A shell may have gaps between its marks, so its centre is a mean and needn't be a level. Weight in a distant band can pull a mark far out, and the centre too.", "Densities of states are of both spins, and are converged to about 5%, except beside narrow peaks and in dips. Those at the Fermi level are averaged over about 0.1 eV, so beside a steep edge they take in its tail.", "The rest of the states lies in shells that aren't named, such as most elements' outer s, or in no orbital, as between the atoms.", "These states are calculated without spin–orbit coupling, which would split In 5p and Te 5p."], "caution": "The crystal's structure or ground state is in some doubt; see the notes after the results.", "values": {"filled_shells": {"In 5s": {"electrons_per_atom": 1.2, "centre_eV": -6.07, "lower_mark_eV": -10.7, "upper_mark_eV": -3.3}, "In 5p": {"electrons_per_atom": 1.8, "centre_eV": null, "lower_mark_eV": null, "upper_mark_eV": -1.6}, "Te 5s": {"electrons_per_atom": 1.8, "centre_eV": -11.23, "lower_mark_eV": -12.8, "upper_mark_eV": -7.2}, "Te 5p": {"electrons_per_atom": 4.2, "centre_eV": -2.74, "lower_mark_eV": -5.6, "upper_mark_eV": -0.8}}, "states_at_the_fermi_level_per_eV_per_atom": 0.063, "mean_states_per_eV_per_atom_in_ranges_from_the_fermi_level": {"−1.5 to 0 eV": 0.51, "−0.3 to 0 eV": 0.088, "0 to 0.3 eV": 0.13, "0 to 1.5 eV": 0.41}, "shares_at_the_fermi_level_percent": {"Te 5p": 73, "In 5s": 16, "In 5p": 6, "Te 5s": 2, "the rest": 3}, "states_at_the_fermi_level_per_eV_per_atom_of_its_element": {"In 5s": 0.03, "In 5p": 0.012, "Te 5s": 0.002, "Te 5p": 0.068}}, "structure": {"cell": {"a": 7.838, "b": 4.217, "c": 11.866, "beta": 94.67}, "sites": [["In", "4i", 0.0116, 0, 0.2472], ["Te", "4i", 0.3199, 0, 0.874], ["Te", "4i", 0.3913, 0, 0.4034]], "relaxed_in": "r²SCAN+rVV10", "starting_structure": "a calculated one from the Alexandria database"}, "ground_state": {"method": "r²SCAN+rVV10", "program": "our DFT code", "energy_above_hull_meV_per_atom": 81, "magnetic_order": "none"}, "notes_on_the_results": {"notes": ["Part of In 5p lies far down, among the s bands, which pull its lower mark down to −11.8 eV, and can pull its centre too, which comes out at −4.95 eV, so neither is given as a value.", "Within 1.5 eV of the Fermi level the density of states, per eV and atom and averaged over about 0.1 eV, is highest (0.90) at the lower end of that range. Within 1.5 eV of the Fermi level it is lowest (0.039) at −0.05 eV.", "The remaining notes are on the crystal's structure and ground state.", "The ground state's bands, in r²SCAN+rVV10, touch or overlap only slightly, and that functional can close a real gap."]}, "run_times": {"this_property": ["Our DFT code, r²SCAN+rVV10 single point with density of states (6 atoms, 300 k-points, 1,944-point k-mesh for the density of states): 30 s on 16 vCPUs (AMD EPYC)."]}}